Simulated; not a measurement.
{"formula": "Tl2PbPuS4", "space_group": "P2/m", "property": "magnetic ground state among collinear orders", "method": {"name": "r²SCAN+rVV10", "program": "dft", "known_error": "On compounds of Ce, Yb and the actinides in our tests, it told rightly whether a magnet has a net moment or is an antiferromagnet in 29 of 41, and gave moments to 30 of 43 that have no magnetic order."}, "notes": ["The moments are spins alone, and a site's is that within a sphere whose radius is about 0.4 of its atom's shortest bond.", "A label such as S1 counts that element's sites, in the structure's order.", "The values with spin–orbit coupling rest on a further run, with no atom moved and the spins started along c. All the others leave it out. A small change in an actinide's spin doesn't show that the coupling matters little.", "A partly filled 5f shell has several states in r²SCAN, and a calculation can end in one that is up to 0.1 eV per atom above the lowest, with another gap and another ranking of the magnetic orders.", "The moments on plutonium are the spins alone, without the orbital moment, which opposes the spin and is usually as large or larger. The real moments on plutonium, and their order, may be quite different, or they may vanish. With five 5f electrons plutonium's real moment is about 1 μB at most, and with six it is zero, so a larger spin here doesn't mean a larger real moment.", "r²SCAN puts the filled 5f levels of plutonium too high and the empty ones too low, so the real gap may be much wider than r²SCAN's."], "caution": "Some of these results are doubtful; see the notes after them.", "structure": {"cell": {"a": 7.191, "b": 4.124, "c": 7.658, "beta": 107.93}, "sites": [["Tl", "1a", 0, 0, 0], ["Tl", "1e", 0.5, 0.5, 0], ["Pb", "1f", 0, 0.5, 0.5], ["Pu", "1g", 0.5, 0, 0.5], ["S", "2m", 0.2651, 0, 0.7094], ["S", "2n", 0.2849, 0.5, 0.2969]], "relaxed_in": "r²SCAN+rVV10", "starting_structure": "a calculated one from the Alexandria database"}, "values": {"magnetic_order": "antiferromagnetic", "kind_of_order_is_decided_in_this_method": true, "net_moment_μB_per_formula_unit": 0.0, "site_moments_μB": {"Pu": [4.12, -4.12], "S1": [0.09, -0.09]}, "with_spin_orbit": {"sizes_of_spin_moments_μB": {"Pu": 3.89}}, "without_it_on_the_same_k_points": {"sizes_of_spin_moments_μB": {"Pu": 4.12}}, "list_of_orders": [{"order": "the ground state's order (spins opposed in all of the Pu–Pu pairs at 4.13 Å, all at 7.19 Å and none at 7.66 Å)", "energy_meV_per_magnetic_atom": -5.1}, {"order": "spins opposed in all of the Pu–Pu pairs at 4.13 Å, none at 7.19 Å and all at 7.66 Å", "energy_meV_per_magnetic_atom": -4.6}, {"order": "spins opposed in all of the Pu–Pu pairs at 4.13 Å, all at 7.19 Å and all at 7.66 Å", "energy_meV_per_magnetic_atom": -3.5}, {"order": "spins opposed in all of the Pu–Pu pairs at 4.13 Å, none at 7.19 Å and none at 7.66 Å", "energy_meV_per_magnetic_atom": -3.3}, {"order": "parallel spins", "energy_meV_per_magnetic_atom": 0}]}, "ground_state": {"method": "r²SCAN+rVV10", "program": "dft", "energy_above_hull_meV_per_atom": 18}, "notes_on_the_results": {"notes": ["By their coarse meshes of k-points, the list's energies can be several meV off.", "Spins are opposed in all of the Pu–Pu pairs at 4.12 Å. The spins form alternating (110) layers, 3.5 Å apart.", "This is the lowest state found from eight collinear starts. The list's distances and energies, per Pu, are from rougher runs with fewer k-points, on the structure relaxed from parallel spins. With the two compared states relaxed and with the full k-points, this state lies 5.6 meV per Pu below parallel spins. The list leaves out further states, from −2.7 up."]}}